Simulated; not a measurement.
{"formula": "SrCa2BiN", "space_group": "P4/mmm", "property": "point defect", "of": {"defect": "interstitial H"}, "method": {"name": "r²SCAN+rVV10 supercell at one k-point, searched from several starting structures in PBEsol, corrected for its size, and set against HSE06's band edges", "program": "VASP 6.6.1, with our DFT code for the band edges and the permittivity, and pydefect 0.10.1 for the correction", "known_error": "Hydrogen's levels were 0.07 eV from measured ones on average in eight semiconductors; formation energies were 0.5 eV off for Schottky and Frenkel pairs, nearly all in halides, and a like calculation of neutral oxygen vacancies was 0.8 eV off."}, "notes": ["Charges from +1 to −1 were calculated, in a supercell of 50 atoms whose images lie 11.1 Å apart. There, at one mean-value k-point, away from Γ, VASP relaxed eleven defect structures with PBEsol, and then, with r²SCAN+rVV10, the best at each charge that the defect held. A relaxation stops, often at its first step in the second functional, once it is predicted to gain under 4 meV more in the first or 8 meV in the second, and that gain is counted. One that runs out of steps may have up to 50 meV left. The size correction (after Kumagai and Oba) uses a static permittivity of 24 to 31 by axis, from our DFT code's perturbation theory with r²SCAN. That functional gives this crystal a direct gap of only 0.51 eV, so the permittivity is a rough one, from a coarse k-mesh that avoids the points of high symmetry.", "The remaining notes are on the crystal's structure and ground state.", "The ground state's two gaps alone don't show whether spin–orbit coupling has inverted the bands.", "Without spin–orbit coupling, the gap in r²SCAN+rVV10 of a compound of Pb, Bi or Po can be far wider than the real one, as it is in PbTe and Bi₂Te₃.", "With spin–orbit coupling a gap in r²SCAN+rVV10 is usually too narrow, unless the bands are inverted, so it needn't be nearer the real one than the gap without."], "caution": "Some of these results are doubtful; see the notes after them.", "values": {"host_band_gap_eV": 0.83, "stable_charges": [1, -1], "further_charges_may_be_stable": true, "transition_levels": [{"charges": "+1/-1", "above_valence_band_eV": 0.75, "below_conduction_band_eV": 0.08}], "formation_energy_with_fermi_level_at_valence_band_top_eV": {"+1": -0.02, "-1": 1.49}, "formation_energy_with_fermi_level_in_mid_gap_eV": 0.39, "growth_for_these_energies": {"favours_the_defect": "most", "chemical_potentials_from_elements_at_0_K_eV": {"H": -0.71}, "in_equilibrium_with": ["H₂ gas at 1000 K and 1 bar"]}}, "structure": {"cell": {"a": 4.905, "c": 5.155}, "sites": [["Sr", "1a", 0, 0, 0], ["Ca", "2e", 0, 0.5, 0.5], ["Bi", "1c", 0.5, 0.5, 0], ["N", "1b", 0, 0, 0.5]], "relaxed_in": "r²SCAN+rVV10", "starting_structure": "a calculated one from the Alexandria database"}, "ground_state": {"method": "r²SCAN+rVV10", "program": "our DFT code", "energy_above_hull_meV_per_atom": 20, "magnetic_order": "none"}, "notes_on_the_results": {"notes": ["Aligned by the mean electrostatic potential, HSE06's valence-band top lies 0.32 eV below r²SCAN+rVV10's, and its conduction-band bottom 0.06 eV above r²SCAN+rVV10's, whose gap is 0.45 eV with the supercell's settings. These values leave out spin–orbit coupling, which narrows the ground state's gap by 0.30 eV. Unless it is said below, a deep level stays put while those edges move, so its depth changes by that edge's shift.", "The level (+1/−1) takes more than one electron at once, but there the charge 0 lies 0.07 eV higher by a hydrogen-like estimate, so near that a negative U isn't shown.", "At a charge of +1, it has 1 N at 1.05 Å. At a charge of −1, it has 4 Ca at 2.33 Å.", "H₂ is taken as no richer than at 1000 K and 1 bar, and all else is at 0 K. With the Fermi level less than 0.02 eV above the valence-band top its energy is below zero, so it would form until it had pushed the Fermi level back.", "The level (+1/−1) lies so near the conduction-band bottom that the charge −1 may not be stable. Only its likeliest places were calculated, so a lower one may have been missed. Only the nearest neighbours are listed, so longer bonds may be left out."]}, "run_times": {"this_property": ["Our DFT code, r²SCAN single point, 2 runs (5 atoms): 6 s (5×5×5 k-mesh) and 8 s (320 k-points) on 4 vCPUs (AMD EPYC).", "Our DFT code, r²SCAN single point with band energies, 2 runs (5 atoms, 192 k-points): 6 s (bands at 3 k-points) and 10 s (bands at 113 k-points) on 4 vCPUs (AMD EPYC).", "Our DFT code, HSE06 single point (5 atoms, 128 k-points): 16 s on 16 vCPUs (Intel Xeon).", "Our DFT code, r²SCAN single point with band energies (5 atoms, 216 k-points, bands at 4 k-points): 5 s on 4 vCPUs (Intel Xeon).", "Our DFT code, r²SCAN DFPT permittivity and Born charges with their ground state (5 atoms, 5×5×5 k-mesh): 3.0 min on 4 vCPUs (Intel Xeon).", "Our DFT code, r²SCAN DFPT Γ-point phonons with their ground state (5 atoms, 5×5×5 k-mesh): 9.0 min on 4 vCPUs (Intel Xeon).", "pydefect, finite-size charge corrections, 11 runs: 2 to 3 s each on 4 vCPUs (AMD EPYC), summing to 31 s.", "Its runs, timed or not, include those on the perfect crystal, and any on an element, but not those behind its hull of competing phases."]}}